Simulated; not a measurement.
{"formula": "Zn3P2", "space_group": "P4_2/nmc", "property": "sound speeds, the Debye temperature, and rough estimates of the thermal conductivity", "method": {"name": "Christoffel's equation for sound, starting from the crystal as relaxed in r²SCAN", "program": "VASP 6.6.1", "in_general": "The elastic constants, from strained cells in the ground state's own method, give the speeds and the Debye temperature. Cahill's model gives the conductivity of a glass, and Slack's formula a rough one for the crystal, with no scattering calculated and the anharmonicity guessed from Poisson's ratio. In our test on 51 measured crystals, with r²SCAN's elastic constants, Slack's was typically off by a factor of 2.6, either way. The ground state's own program gives the stresses. Our own scripts fit the elastic constants to them, and apply the published formulas."}, "structure": {"origin_choice": 2, "cell": {"a": 8.037, "c": 11.321}, "sites": [["Zn", "8g", 0.25, 0.0326, 0.135], ["Zn", "8g", 0.25, 0.5032, 0.3979], ["Zn", "8g", 0.25, 0.5327, 0.8562], ["P", "4c", 0.75, 0.25, 0.0041], ["P", "4d", 0.25, 0.25, 0.4959], ["P", "8f", 0.0043, 0.9957, 0.25]], "relaxed_in": "r²SCAN", "starting_structure": "a measured one from the Crystallography Open Database"}, "values": {"longitudinal_sound_speed_of_a_polycrystal_in_km/s": null, "shear_sound_speed_of_a_polycrystal_in_km/s": null, "Debye_mean_of_the_sound_speeds_in_km/s": null, "highest_sound_speed_in_any_direction_in_km/s": null, "lowest_sound_speed_in_any_direction_in_km/s": null, "acoustic_impedance_of_a_polycrystal_in_MRayl": null, "Debye_temperature_from_the_elastic_constants_in_K": null, "least_lattice_thermal_conductivity_at_300_K_by_Cahill's_model_in_W/(m_K)": null, "lattice_thermal_conductivity_at_300_K_by_Slack's_formula_in_W/(m_K)": null}, "notes_on_the_results": {"notes": ["Sound, from the elastic constants by VASP's r²SCAN: not settled. Two cells with opposite strains lie on average 0.08 meV per atom lower than they would if their stress were linear in the strain, so the stresses give no reliable elastic constants. That happens where the atoms are about to shift off their places, and any strain of that kind tips them."]}, "run_times": {"this_calculation": ["The learned potential PET-OMat, finite-difference Hessian to precondition DFT's relaxation, 5 runs (40 atoms): 11 to 16 s each on 4 vCPUs (Intel Xeon), summing to 64 s.", "VASP, r²SCAN relaxation in a fixed cell for the elastic constants, 4 runs (40 atoms, 72 k-points): from 56 min (5 steps) to 1.9 h (8 steps) on 32 vCPUs, summing to 5.6 h.", "VASP, r²SCAN relaxation in a fixed cell for the elastic constants (40 atoms, 72 k-points, 3 steps): 45 min on 16 vCPUs (Intel Xeon).", "VASP, r²SCAN single point for the elastic constants (40 atoms, 72 k-points): 23 min on 16 vCPUs (Intel Xeon).", "Together these used 198 vCPU-hours."]}}